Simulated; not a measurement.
{"material": "amorphous SiO₂/largely crystalline HfO₂ with an oxide layer of In, at 10.9×10¹⁴ cations/cm²", "family": "thinner and thicker dipole layers between amorphous silica and largely crystalline hafnia", "design": {"dopant": "In", "codopant": null, "share": 50, "cations": 12}, "added_cations_1e14_per_cm2": {"In": 10.88}, "method": "Learned potentials made this structure. NEP89 quenched the two films, and PET-MAD relaxed them, and then, with every mass set to 25 u, melted the middle of the stack at 5000 K, held it at 3200 K for 4.5 ps, cooled it to 1400 K in 9 ps and then to 100 K, and relaxed it. r²SCAN at 500 eV (PAW, Γ point, dipole correction) then relaxed it for up to 12 steps, towards 0.12 eV/Å. Atoms tagged 0 stayed where the potentials put them, and those tagged 2 moved as one body. The undoped stacks' and crystalline oxides' values were calculated beforehand in the DFT code, with the same PAW files. A threshold shift is the vacuum step of a blank, which is the same stack with a layer of HfO₂, less this stack's. The blank's layer has as many cations as this one. What HSE06 adds to the blank is taken from a blank with eight. No cell was tested for whether bonds still join the silica to the hafnia.", "check_against_measurements": "At this dose the method failed its check. With La, Al and Y, mean shifts from the blank were 0.37 V off, where predicting no shift gives 0.29, though the three came out in the measured order. From the stack with no layer, which wasn't the check's zero, they were 0.20 V off. The measured values were interpolated or scaled from other doses, and the other elements and quantities are unchecked at this one. No measured shift was compared for In.", "limits": "There is no silicon channel, gate metal or fixed charge, and the layer was put at the interface by hand. The potentials have no explicit long-range electrostatics. PET-MAD's energies favour large dipoles more than r²SCAN's do, so it probably exaggerates differences between layers. The slab's free faces can set its gap. The melt's height is fixed by an assumed volume for each oxide, which the added thickness mostly repeats.", "note": "This is one small glass. Its step scatters from glass to glass by 0.6 to 1.2 V, depending on the layer, so only the mean of many is a prediction. A state's shares are as the DFT code divides it among the atoms, and another division would give other shares.", "zero_of_the_shifts": "The blank only adds HfO₂ to HfO₂, which should shift nothing, yet its vacuum step lies 0.41 ± 0.05 V from that of the stack with no layer, for an unknown cause. So the zero of these shifts is unsure by about that much, and those from the blank were mostly more negative than the measured ones. This layer's mean shift is negative from the blank and positive from the stack with no layer, so the calculation doesn't show which way it moves a threshold.", "threshold_shift_of_all_cells_V": {"mean": -0.212, "standard_error": 0.07, "cells": 126, "mean_from_the_stack_with_no_layer": 0.197}, "r2SCAN": {"vacuum_step_hafnia_less_silica_eV": -0.889, "slab_gap_eV": 2.571, "highest_filled_state_shares": {"Si": 0.0, "O": 0.95, "Hf": 0.03, "In": 0.03}, "lowest_empty_state_shares": {"Si": 0.04, "O": 0.58, "Hf": 0.03, "In": 0.35}, "threshold_shift_V": -0.46, "largest_force_left_eV_per_angstrom": 0.34, "dopants": {"In": {"effective_coordination_number": 5.07, "oxygen_bond_angstrom": 2.157, "share_of_its_oxygens_on_Si": 0.27, "share_of_its_oxygens_on_Hf": 0.68}}, "Si_O_Si_bridges": 42, "oxygens_on_one_Si": 12, "O_O_bonds": 0}, "structure_from_the_learned_potentials": {"cell_angstrom": [10.5, 10.5, 30.0], "elements": "Si O Si Si Si O O O O Si O O Si O O O O O Si O O Si O O Si Si O Si O Si O O O O Si O O Si O Si O O O Si Si O Si Si Si O Si O O O Si O O O O O O O O Si O O O O O Si O O O Hf Hf Hf Hf Hf Hf O Hf O Hf O O O O O Hf Hf O O O O Hf O O O Hf O O O O O Hf O O O O Hf Hf Hf Hf O O O O O O O O Hf O Hf O O O Hf O O O O Hf O O O O Hf O Hf O O Hf O O In O O In In In In O O O In O O O In In O O In O O O O In O In O O In", "tags": "111101100011101111100011001001100010010001111001001111000110010000110111121221211111212122211222211112121211212212112211112112211122112222221222111111111111111111111111111111", "positions_angstrom": [[9.303, 8.806, 11.692], [8.7, 10.313, 11.833], [6.433, 9.775, 14.917], [2.677, 7.897, 9.185], [8.864, 7.868, 6.26], [10.039, 2.156, 11.738], [0.81, 4.54, 11.862], [5.533, 2.681, 6.597], [7.373, 4.471, 5.957], [2.384, 2.802, 8.813], [0.144, 1.407, 15.582], [9.293, 4.063, 10.207], [4.883, 5.287, 11.848], [10.433, 10.126, 8.488], [3.304, 9.388, 9.171], [8.704, 1.255, 9.666], [9.114, 8.185, 10.208], [3.248, 1.627, 9.582], [7.863, 7.577, 9.331], [9.747, 3.645, 5.308], [7.304, 3.575, 8.401], [9.928, 2.061, 5.688], [5.112, 6.8, 12.456], [8.424, 7.866, 12.693], [4.35, 5.27, 8.717], [6.373, 3.944, 7.108], [0.371, 8.89, 12.093], [0.784, 9.171, 7.476], [3.167, 4.187, 8.598], [1.875, 5.167, 12.905], [1.479, 4.817, 14.436], [6.188, 0.344, 5.579], [8.029, 0.079, 7.424], [1.421, 7.861, 8.162], [0.101, 3.446, 10.916], [2.064, 2.247, 7.35], [4.922, 0.519, 7.931], [6.584, 2.898, 13.05], [10.311, 8.581, 6.339], [8.949, 4.845, 6.09], [3.718, 6.763, 8.797], [1.674, 6.852, 13.044], [9.816, 7.168, 14.846], [8.474, 4.602, 8.947], [4.137, 0.273, 9.344], [1.906, 10.106, 6.793], [2.13, 1.106, 6.216], [8.693, 1.34, 11.286], [5.07, 1.144, 6.431], [5.334, 5.141, 7.449], [1.849, 8.222, 12.093], [2.161, 7.541, 10.665], [4.882, 0.083, 10.809], [7.788, 5.961, 9.473], [7.746, 10.481, 5.818], [3.649, 1.097, 5.633], [9.071, 6.394, 5.585], [4.989, 5.112, 10.225], [5.24, 2.069, 13.505], [9.815, 1.931, 7.318], [0.899, 1.515, 5.218], [3.027, 9.215, 12.53], [9.45, 4.824, 7.647], [9.256, 0.728, 8.256], [8.181, 7.773, 7.745], [7.981, 8.925, 5.378], [3.378, 4.865, 12.373], [7.388, 2.1, 11.867], [8.751, 1.072, 5.101], [8.356, 7.599, 14.33], [6.508, 8.253, 9.865], [1.096, 3.01, 9.73], [1.715, 1.034, 21.221], [7.027, 9.114, 24.47], [3.602, 4.955, 20.774], [8.777, 6.53, 23.371], [5.274, 1.279, 23.368], [0.215, 4.939, 20.858], [5.275, 6.528, 23.372], [1.214, 8.892, 16.127], [6.825, 4.964, 20.839], [8.738, 3.394, 17.21], [8.74, 1.968, 19.093], [5.22, 5.976, 16.921], [1.774, 10.409, 24.839], [0.237, 6.162, 19.295], [0.03, 5.122, 22.892], [10.447, 8.68, 18.86], [0.026, 9.117, 24.471], [1.775, 6.529, 23.375], [0.022, 10.371, 22.887], [5.098, 9.016, 20.482], [5.245, 0.932, 21.283], [3.523, 10.366, 22.884], [0.026, 3.865, 24.472], [7.026, 2.392, 23.081], [1.773, 2.715, 24.896], [5.212, 6.252, 21.305], [8.727, 7.375, 19.322], [7.544, 3.519, 19.674], [0.331, 0.865, 19.013], [8.777, 7.966, 24.898], [10.272, 3.425, 19.584], [5.275, 10.407, 24.841], [6.949, 9.981, 20.63], [0.026, 7.647, 23.08], [3.537, 3.661, 19.065], [2.368, 1.821, 13.436], [8.773, 10.408, 24.845], [1.802, 7.54, 19.324], [8.777, 1.279, 23.37], [3.526, 9.115, 24.469], [0.025, 10.124, 20.682], [1.775, 7.969, 24.899], [3.451, 6.247, 19.173], [8.954, 1.054, 21.014], [7.027, 10.365, 22.885], [3.525, 7.641, 23.083], [3.447, 1.082, 19.213], [8.772, 6.033, 21.08], [3.298, 0.889, 15.907], [1.95, 2.349, 15.245], [0.025, 2.399, 23.078], [3.548, 10.306, 20.756], [7.191, 6.553, 14.703], [7.026, 7.642, 23.081], [8.772, 5.157, 24.842], [1.259, 6.941, 15.271], [6.924, 0.936, 19.295], [6.747, 6.11, 19.201], [5.276, 2.715, 24.895], [3.522, 5.114, 22.889], [1.819, 2.389, 19.401], [5.227, 3.727, 20.966], [7.023, 5.116, 22.887], [3.524, 2.392, 23.081], [5.273, 5.156, 24.845], [3.524, 3.864, 24.472], [8.777, 2.716, 24.898], [1.773, 1.281, 23.367], [3.581, 3.605, 15.639], [5.276, 7.966, 24.895], [7.026, 3.863, 24.47], [1.775, 5.158, 24.851], [1.856, 8.998, 20.691], [5.614, 8.666, 11.633], [5.835, 3.09, 17.438], [1.466, 3.207, 17.452], [8.56, 1.894, 15.706], [5.212, 6.907, 14.988], [3.876, 0.671, 12.69], [3.393, 4.823, 17.312], [1.882, 3.757, 20.955], [7.482, 3.108, 14.383], [5.717, 9.752, 13.42], [5.317, 2.309, 19.395], [5.41, 8.921, 15.88], [7.162, 8.607, 19.001], [3.315, 8.628, 18.291], [5.213, 7.58, 18.87], [3.314, 9.328, 16.317], [3.24, 7.438, 15.206], [1.813, 6.327, 21.222], [7.08, 4.841, 17.451], [6.641, 0.757, 15.518], [8.82, 8.938, 20.879], [8.79, 6.13, 17.638], [7.912, 9.086, 14.914], [10.39, 4.687, 17.611], [8.737, 0.688, 17.447], [5.102, 2.187, 15.703], [6.02, 4.323, 12.483], [1.536, 5.995, 17.01], [0.005, 10.232, 17.132]]}, "structure_after_r2SCAN": {"cell_angstrom": [10.5, 10.5, 30.0], "elements": "Si O Si Si Si O O O O Si O O Si O O O O O Si O O Si O O Si Si O Si O Si O O O O Si O O Si O Si O O O Si Si O Si Si Si O Si O O O Si O O O O O O O O Si O O O O O Si O O O Hf Hf Hf Hf Hf Hf O Hf O Hf O O O O O Hf Hf O O O O Hf O O O Hf O O O O O Hf O O O O Hf Hf Hf Hf O O O O O O O O Hf O Hf O O O Hf O O O O Hf O O O O Hf O Hf O O Hf O O In O O In In In In O O O In O O O In In O O In O O O O In O In O O In", "tags": "111101100011101111100011001001100010010001111001001111000110010000110111121221211111212122211222211112121211212212112211112112211122112222221222111111111111111111111111111111", "positions_angstrom": [[9.425, 8.716, 11.698], [8.846, 10.233, 11.863], [6.724, 9.468, 14.993], [2.68, 7.895, 9.156], [8.864, 7.868, 6.26], [10.091, 2.112, 11.724], [0.776, 4.562, 11.752], [5.533, 2.681, 6.597], [7.373, 4.471, 5.957], [2.384, 2.802, 8.813], [0.282, 1.277, 15.122], [9.264, 3.996, 10.189], [4.916, 5.158, 11.743], [10.433, 10.126, 8.488], [3.289, 9.391, 9.18], [8.731, 1.204, 9.672], [9.192, 8.156, 10.194], [3.25, 1.625, 9.589], [7.906, 7.574, 9.341], [9.747, 3.645, 5.308], [7.304, 3.575, 8.401], [9.928, 2.061, 5.688], [5.168, 6.646, 12.376], [8.625, 7.73, 12.692], [4.35, 5.27, 8.717], [6.373, 3.944, 7.108], [0.504, 8.815, 12.104], [0.784, 9.171, 7.476], [3.167, 4.187, 8.598], [1.936, 5.012, 12.768], [1.608, 4.54, 14.276], [6.188, 0.344, 5.579], [8.029, 0.079, 7.424], [1.421, 7.861, 8.162], [0.09, 3.406, 10.873], [2.064, 2.247, 7.35], [4.922, 0.519, 7.931], [6.566, 2.73, 12.882], [10.311, 8.581, 6.339], [8.949, 4.845, 6.09], [3.718, 6.763, 8.797], [1.841, 6.705, 12.954], [10.095, 6.928, 14.704], [8.474, 4.596, 8.943], [4.141, 0.274, 9.335], [1.906, 10.106, 6.793], [2.13, 1.106, 6.216], [8.791, 1.238, 11.278], [5.07, 1.144, 6.431], [5.334, 5.141, 7.449], [1.951, 8.104, 12.038], [2.157, 7.45, 10.6], [4.892, 0.066, 10.79], [7.824, 5.961, 9.488], [7.746, 10.481, 5.818], [3.649, 1.097, 5.633], [9.071, 6.394, 5.585], [5.088, 5.069, 10.139], [5.298, 1.767, 13.23], [9.815, 1.931, 7.318], [0.899, 1.515, 5.218], [3.19, 9.094, 12.379], [9.45, 4.824, 7.647], [9.256, 0.728, 8.256], [8.181, 7.773, 7.745], [7.981, 8.925, 5.378], [3.398, 4.718, 12.152], [7.466, 1.982, 11.775], [8.751, 1.072, 5.101], [8.612, 7.364, 14.3], [6.569, 8.257, 9.908], [1.069, 2.978, 9.681], [1.957, 0.804, 20.689], [7.235, 8.852, 23.956], [3.82, 4.728, 20.287], [8.985, 6.268, 22.857], [5.482, 1.017, 22.854], [0.412, 4.678, 20.374], [5.482, 6.266, 22.858], [1.45, 8.856, 15.756], [7.05, 4.767, 20.322], [8.903, 3.297, 16.759], [8.953, 1.76, 18.706], [5.401, 5.844, 16.447], [1.981, 10.147, 24.325], [0.415, 5.909, 18.832], [0.238, 4.86, 22.378], [10.67, 8.44, 18.385], [0.234, 8.855, 23.957], [1.982, 6.267, 22.861], [0.23, 10.109, 22.373], [5.343, 8.754, 19.979], [5.412, 0.674, 20.758], [3.731, 10.104, 22.37], [0.234, 3.603, 23.959], [7.234, 2.13, 22.567], [1.981, 2.453, 24.382], [5.419, 6.015, 20.801], [8.953, 7.158, 18.847], [7.88, 3.259, 19.409], [0.548, 0.624, 18.541], [8.984, 7.704, 24.384], [10.536, 3.17, 19.086], [5.482, 10.145, 24.327], [7.157, 9.739, 20.145], [0.234, 7.385, 22.566], [3.662, 3.425, 18.594], [2.25, 2.042, 12.956], [8.981, 10.146, 24.331], [2.005, 7.268, 18.878], [8.984, 1.017, 22.856], [3.734, 8.853, 23.955], [0.246, 9.856, 20.203], [1.983, 7.707, 24.385], [3.727, 6.061, 18.704], [9.184, 0.807, 20.547], [7.235, 10.103, 22.371], [3.732, 7.379, 22.569], [3.661, 0.828, 18.646], [8.979, 5.826, 20.593], [3.481, 0.731, 15.212], [2.011, 2.413, 14.884], [0.233, 2.137, 22.564], [3.753, 9.998, 20.182], [7.442, 6.293, 14.626], [7.234, 7.38, 22.568], [8.98, 4.895, 24.328], [1.54, 6.943, 15.106], [7.131, 0.714, 18.836], [6.99, 5.862, 18.641], [5.483, 2.453, 24.381], [3.729, 4.852, 22.375], [2.014, 2.152, 18.977], [5.444, 3.515, 20.421], [7.231, 4.854, 22.373], [3.732, 2.13, 22.567], [5.481, 4.894, 24.331], [3.732, 3.601, 23.958], [8.985, 2.454, 24.384], [1.98, 1.019, 22.853], [3.812, 3.431, 15.255], [5.484, 7.704, 24.381], [7.233, 3.601, 23.956], [1.983, 4.896, 24.338], [2.035, 8.742, 20.26], [5.503, 8.619, 11.597], [6.032, 3.006, 17.072], [1.617, 3.046, 16.926], [8.73, 1.764, 15.332], [5.439, 6.918, 14.608], [3.648, 0.702, 12.524], [3.678, 4.654, 16.906], [2.084, 3.517, 20.514], [7.354, 2.991, 14.278], [5.996, 9.053, 13.566], [5.511, 2.06, 18.938], [5.708, 8.743, 16.071], [7.403, 8.394, 18.516], [3.484, 8.53, 17.999], [5.473, 7.392, 18.279], [3.562, 9.325, 16.08], [3.493, 7.497, 14.91], [2.019, 6.072, 20.705], [7.308, 4.792, 16.74], [6.858, 0.55, 15.231], [9.041, 8.705, 20.397], [9.051, 6.006, 17.12], [8.223, 8.8, 15.041], [10.591, 4.528, 17.129], [8.914, 0.544, 17.024], [5.3, 1.996, 15.412], [6.006, 4.151, 12.355], [1.854, 5.931, 16.757], [0.135, 10.064, 16.697]]}, "run_times": ["melt and quench of 2 cells with the learned potential PET-MAD, 64 runs (174 atoms): 3,226 to 5,689 s each on 4 vCPUs (AMD EPYC, Intel Xeon).", "r²SCAN relaxation, 127 runs (174 atoms): 132 to 1,174 s each on 16 vCPUs (AMD EPYC, Intel Xeon).", "HSE06 single point, 4 runs (174 atoms): 539 to 1,012 s each on 16 vCPUs (AMD EPYC, Intel Xeon)."]}